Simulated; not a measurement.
{"formula": "Ho2Sn2O7", "space_group": "Fd-3m", "property": "surface energy and band edges", "of": {"face": "(3 3 1)", "terminations": ["O, with Ho3SnO4 at 0.30 Å beneath it as cut", "O, with 2 O at 0.25 Å beneath it as cut"]}, "method": {"name": "r²SCAN on a slab", "program": "our DFT code"}, "notes": ["The cut parts a slightly buckled plane of atoms, and a face that ends in the whole plane can have very different values.", "The cut breaks 12.0 Ho–O (2.24 to 2.48 Å) and 7.7 Sn–O (2.05 Å) bonds per nm², for the two new faces together.", "The slab's two sides differ, so its energy and stress are their means, and any pair of numbers is in the order of the terminations.", "The slab is bare and stoichiometric. A learned potential (PET-OMat) chose its cut.", "The values leave out spin–orbit coupling.", "The remaining notes are on the crystal's structure and ground state.", "Ho is calculated as trivalent, with its 4f electrons held in the core, so their moment and levels are left out. Its PAW file is pslibrary's, regenerated with an added f projector that was set by agreement with VASP.", "The gap in r²SCAN is usually too narrow, but the 4f levels that are left out, above all Pr's and Tb's, can really lie inside a wide gap, and make the real one narrower still.", "The ground state's values with spin–orbit coupling are our DFT code's without it, plus the changes that VASP finds in r²SCAN, since our DFT code can't add it with our PAW files that hold 4f electrons in the core."], "caution": "Some of these results are doubtful; see the notes after them.", "structure": {"origin_choice": 2, "cell": {"a": 10.355}, "sites": [["Ho", "16c", 0, 0, 0], ["Sn", "16d", 0.5, 0.5, 0.5], ["O", "8a", 0.125, 0.125, 0.125], ["O", "48f", 0.4112, 0.125, 0.125]], "relaxed_in": "r²SCAN", "starting_structure": "a calculated one from the Materials Project", "slab": {"atoms": 176, "thickness_A": 19.0, "surface_cell": {"a": 7.32, "b": 16.37, "gamma": 77.1}}}, "values": {"mean_surface_energy_J_per_m2": null, "ionisation_energy_eV": null, "electron_affinity_eV": null}, "ground_state": {"method": "r²SCAN", "program": "our DFT code", "energy_above_hull_meV_per_atom": 0, "magnetic_order_without_4f_moments": "none"}, "notes_on_the_results": {"notes": ["As cut, the slab has an electric field inside, from a polar cut or from charge that passes between its sides, and it wasn't relaxed. Another termination of this face needn't have one. Such a field tilts a slab's levels, and makes its energy depend on its thickness. So its figures are unreliable, and none is given as a value."], "on_the_method": {"known_error": "None applies, since it gives no value."}}, "run_times": {"this_property": ["The learned potential PET-OMat, first guess at the structure, which DFT may not use (22 atoms): 15 s on 4 vCPUs (AMD EPYC).", "The learned potential PET-OMat, screening and relaxations of candidate slabs, 5 runs: from 81 s (at most 128 atoms, 1 face) to 7.6 min (at most 128 atoms, 7 faces) on 16 vCPUs, summing to 17 min.", "Our DFT code, r²SCAN single point, 25 runs: from 17 s (66 atoms, 9 k-points, cell with vacuum) to 25 min (176 atoms, 32 k-points, cell with vacuum) on 16 vCPUs, summing to 2.1 h.", "Our DFT code, r²SCAN single point, 4 runs: from 12 s (22 atoms, 48 k-points) to 44 s (44 atoms, 30 k-points) on 4 vCPUs (AMD EPYC), summing to 1.9 min.", "Our DFT code, r²SCAN relaxation in a fixed cell, 8 runs (cell with vacuum): from 35 s (66 atoms, 6 k-points, 5 steps) to 13 min (176 atoms, 15 k-points, 8 steps) on 16 vCPUs (AMD EPYC), summing to 24 min.", "Our DFT code, r²SCAN single point with band energies, 2 runs (cell with vacuum): 2.1 min (110 atoms, 6 k-points, bands at 14 k-points) and 19 min (176 atoms, 32 k-points, bands at 15 k-points) on 16 vCPUs (AMD EPYC).", "Our DFT code, r²SCAN single point with band energies (22 atoms, 3×3×3 k-mesh, bands at 1 k-point): 9 s on 4 vCPUs (AMD EPYC).", "Our DFT code, HSE06 single point, 3 runs: from 18 s (22 atoms, 3×3×3 k-mesh) to 1.8 h (66 atoms, 4 k-points, cell with vacuum) on 16 vCPUs, summing to 2.7 h.", "Our DFT code, HSE06 single point (110 atoms, 9 k-points, cell with vacuum): 4.8 h on 32 vCPUs (Intel Xeon).", "Our DFT code, r²SCAN single point, 2 runs (22 atoms): 12 s (42 k-points) and 99 s (704 k-points) on 4 vCPUs.", "Together these used 246 vCPU-hours.", "These runs were for 7 cuts of its faces together."]}}